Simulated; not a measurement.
{"formula": "MgTiPdAu", "space_group": "F-43m", "property": "orbital make-up of the electronic states", "method": {"name": "r²SCAN, with Löwdin's projections of the states", "program": "our DFT code", "known_error": "In our tests on 61 crystals, our DFT code and VASP agreed within 0.05 eV on a centre and 1 point on a share nine times in ten, but another choice of orbitals often changes a share by 10 to 60% of itself, and typically moves a centre by 0.1 eV, or by 0.3 for an early metal's d and 0.7 for a metal's p."}, "notes": ["Our DFT code projects the states on free atoms' orbitals, made orthogonal by Löwdin's method, and our own script averages over energy, so counts and shares are approximate.", "A shell's centre is the mean energy of the middle 80% of its filled states, over all its element's atoms, and its marks are the means around their 10% and 90% points. Its count includes its share of the bonds, so a formally empty shell has one too.", "Energies are from the Fermi level, and states are counted down to −12 eV, or −17 for Ti 3d. A shell may have gaps between its marks, so its centre is a mean and needn't be a level. Weight in a distant band can pull a mark far out, and the centre too.", "Densities of states are of both spins, and are converged to about 5%, except beside narrow peaks and in dips. Those at the Fermi level are averaged over about 0.1 eV, so beside a steep edge they take in its tail.", "The rest of the states lies in shells that aren't named, such as most elements' outer s, or in no orbital, as between the atoms. Most metals' empty p shells aren't projected on, so their neighbours' counts and shares take in part of that weight.", "These states are calculated without spin–orbit coupling, which would split Au 5d."], "structure": {"cell": {"a": 6.398}, "sites": [["Mg", "4a", 0, 0, 0], ["Ti", "4b", 0.5, 0.5, 0.5], ["Pd", "4c", 0.25, 0.25, 0.25], ["Au", "4d", 0.75, 0.75, 0.75]], "relaxed_in": "r²SCAN", "starting_structure": "a calculated one from the Alexandria database"}, "values": {"filled_shells": {"Ti 3d": {"electrons_per_atom": 2.9, "centre_eV": -2.01, "lower_mark_eV": -5.5, "upper_mark_eV": -0.2}, "Pd 4d": {"electrons_per_atom": 9.4, "centre_eV": -3.4, "lower_mark_eV": -4.9, "upper_mark_eV": -2.2}, "Au 5d": {"electrons_per_atom": 9.6, "centre_eV": -5.48, "lower_mark_eV": -6.0, "upper_mark_eV": -4.0}}, "states_at_the_fermi_level_per_eV_per_atom": 0.76, "mean_states_per_eV_per_atom_in_ranges_from_the_fermi_level": {"−1.5 to 0 eV": 0.56, "−0.3 to 0 eV": 0.66, "0 to 0.3 eV": 0.85, "0 to 1.5 eV": 1.07}, "shares_at_the_fermi_level_percent": {"Ti 3d": 65, "Pd 4d": 10, "Au 5d": 5, "the rest": 21}, "states_at_the_fermi_level_per_eV_per_atom_of_its_element": {"Ti 3d": 1.96, "Pd 4d": 0.3, "Au 5d": 0.15}}, "ground_state": {"method": "r²SCAN", "program": "our DFT code", "energy_above_hull_meV_per_atom": 54, "magnetic_order": "none"}, "notes_on_the_results": {"notes": ["Within 1.5 eV of the Fermi level the density of states, per eV and atom and averaged over about 0.1 eV, is highest (2.37) at +1.00 eV. It stays above half of that from +0.78 to +1.28 eV. Within 1.5 eV of the Fermi level it is lowest (0.31) at the lower end of that range."]}, "run_times": {"this_property": ["Our DFT code, r²SCAN single point with density of states (4 atoms, 10×10×10 k-mesh, 18×18×18 k-mesh for the density of states): 36 s on 4 vCPUs (Intel Xeon)."]}}